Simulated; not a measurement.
{"formula": "Ba2V2O7", "space_group": "C2/m", "property": "Seebeck coefficient against doping and temperature", "of": {"carriers": "holes"}, "method": {"name": "Boltzmann equation at a constant relaxation time, on HSE06's bands with spin–orbit coupling, as our own script fitted them to its levels and r²SCAN's", "program": "The DFT code and BoltzTraP2 26.3.1", "known_error": "In our only tests with gaps over 1 eV in r²SCAN, on three oxides and TiCoSb, whose gaps reach 2.2 eV, it fell short of all 14 measured coefficients, typically by a third."}, "notes": ["BoltzTraP2 interpolated the bands from 154 k-points that symmetry leaves distinct, and misses further points near the edges by about 1 meV.", "Each mass is that of one parabolic band with as many holes and the same conductivity or Seebeck coefficient.", "The values without an axis are for grains of all orientations side by side. In so low a symmetry the axes are the conductivity's principal ones, which are found anew at each doping and temperature.", "While one sign of carrier conducts, the coefficient depends on how the relaxation time changes with energy, and not on its length. The second set of values has scattering in proportion to the density of states, which in doped crystals missed measurements by more, nearly always falling short, and sometimes had the wrong sign.", "Doping only moves the Fermi level in the static crystal's bands, which is crude at 10²¹ per cm³. Phonon drag and polarons are left out, and whether the crystal can be so doped or so heated isn't calculated.", "The remaining notes are on the crystal's structure and ground state.", "In our tests on thirteen oxides of pentavalent V, the gap in r²SCAN was from 13% narrower than the measured one to 30% wider, and more often wider."], "caution": "Some of these results are doubtful; see the notes after them.", "values": {"net_doping_per_cm3": [1e+18, 1e+19, 1e+20, 1e+21], "seebeck_coefficient_microvolt_per_K": {"300 K": [680, 482, 290, 127], "600 K": [779, 581, 383, 193], "900 K": [830, 632, 434, 239]}, "seebeck_coefficient_with_scattering_by_density_of_states_microvolt_per_K": {"300 K": [588, 391, 198, 45], "600 K": [700, 502, 305, 120], "900 K": [766, 568, 370, 178]}, "seebeck_coefficient_by_axis_microvolt_per_K": {"best conducting": {"300 K": [678, 480, 287, 117], "600 K": [766, 568, 370, 177], "900 K": [814, 615, 417, 221]}, "second": {"300 K": [697, 499, 308, 149], "600 K": [797, 599, 401, 209], "900 K": [839, 641, 443, 246]}, "third": {"300 K": [653, 456, 264, 125], "600 K": [797, 599, 403, 226], "900 K": [876, 678, 481, 291]}}, "conductivity_over_relaxation_time_1e18_per_ohm_m_s": {"300 K": [0.0075, 0.074, 0.72, 5.6], "600 K": [0.0043, 0.043, 0.42, 3.7], "900 K": [0.0029, 0.029, 0.28, 2.6]}, "conductivity_over_relaxation_time_by_axis_1e18_per_ohm_m_s": {"best conducting": {"300 K": [0.014, 0.14, 1.3, 10], "600 K": [0.0075, 0.075, 0.73, 6.2], "900 K": [0.0046, 0.046, 0.46, 4.1]}, "second": {"300 K": [0.0059, 0.059, 0.58, 5.0], "600 K": [0.004, 0.04, 0.4, 3.6], "900 K": [0.0028, 0.028, 0.28, 2.6]}, "third": {"300 K": [0.0026, 0.026, 0.24, 1.5], "600 K": [0.0014, 0.014, 0.14, 1.2], "900 K": [0.0011, 0.011, 0.11, 1.1]}}, "fermi_level_below_the_valence_band_top_eV": {"300 K": [-0.14, -0.08, -0.02, 0.06], "600 K": [-0.35, -0.24, -0.12, 0.01], "900 K": [-0.6, -0.42, -0.24, -0.05]}, "conductivity_mass_in_electron_masses": {"300 K": [3.8, 3.8, 3.9, 5.0], "600 K": [6.5, 6.6, 6.7, 7.6], "900 K": [9.8, 9.8, 9.9, 11]}, "seebeck_mass_in_electron_masses": {"300 K": [4.2, 4.3, 4.4, 4.9], "600 K": [4.6, 4.6, 4.6, 4.5], "900 K": [4.5, 4.5, 4.5, 4.5]}, "highest_power_factor_over_relaxation_time_1e10_W_per_m_K2_s": {"300 K": 9.5, "600 K": 14, "900 K": 15}, "doping_at_that_power_factor_per_cm3": {"300 K": 7e+20, "600 K": 1e+21, "900 K": 1e+21}, "seebeck_coefficient_at_that_power_factor_microvolt_per_K": {"300 K": 154, "600 K": 193, "900 K": 239}, "gap_of_these_bands_eV": 4.88}, "structure": {"cell": {"a": 8.005, "b": 10.128, "c": 5.053, "beta": 99.84}, "sites": [["Ba", "4g", 0, 0.2951, 0], ["V", "4i", 0.2138, 0, 0.43], ["O", "2c", 0, 0, 0.5], ["O", "4i", 0.3537, 0, 0.7186], ["O", "8j", 0.2426, 0.1368, 0.2519]], "relaxed_in": "r²SCAN", "starting_structure": "a calculated one from the Alexandria database"}, "ground_state": {"method": "r²SCAN", "program": "dft", "energy_above_hull_meV_per_atom": 64, "magnetic_order": "none"}, "notes_on_the_results": {"notes": ["The bands are r²SCAN's, corrected by a fit to HSE06's own levels at 47 k-points. Near the edges the fit misses a point that is left out of it by about 5 meV, on average.", "The bands have a gap of 4.88 eV, against a gap of 3.71 eV in r²SCAN with spin–orbit coupling.", "Within 0.3 eV of their top, the valence bands have maxima at the zone-boundary point k = (0, 0, 0.5) (one valley), at the zone-boundary point k = (0, 1, 0.5) (one valley, 0.10 eV lower), at Γ (one valley, 0.19 eV lower) and at a point near k = (0, 0.6, 0.5) (2 valleys, 0.29 eV lower). Here k is in the reciprocal axes of the conventional cell. Valleys with a barrier of under 15 meV between them count as one.", "The highest power factor is sought among the dopings of 10¹⁷ to 10²¹ per cm³ that give the coefficient the carriers' own sign, and leave the Fermi level within 0.5 eV of the gap. At 600 and 900 K it is still rising at one of those limits.", "The remaining notes are on the crystal's structure and ground state.", "The crystal lies 64 meV per atom above another structure of this formula, one from the Materials Project in space group P-1."]}, "run_times": {"this_property": ["r²SCAN+SOC single point with band energies, 4 runs (11 atoms, 48 k-points): from 11 s (bands at 11 k-points) to 41 s (bands at 99 k-points) on 16 vCPUs (Intel Xeon), summing to 90 s.", "Gaussian-process model of a hybrid's correction to the bands, 3 runs: 2 s each on 4 vCPUs (Intel Xeon), summing to 6 s.", "HSE06+SOC single point with band energies, 2 runs (11 atoms, 24 k-points, light settings): 1.9 min (bands at 16 k-points) and 2.2 min (bands at 20 k-points) on 16 vCPUs (Intel Xeon).", "BoltzTraP2, band interpolation and Boltzmann transport (11 atoms, 12 bands, 154 irreducible k-points): 4 s on 4 vCPUs (Intel Xeon).", "BoltzTraP2, band interpolation and search for valleys (11 atoms, 12 bands, 154 irreducible k-points): 2 s on 4 vCPUs (Intel Xeon).", "Together these used 90 vCPU-minutes."]}}